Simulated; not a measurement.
{"material": "amorphous Si₆₉Al₂₀Zr₁₁ oxynitride with 31% N", "nominal_atomic_percent": {"Al": 7.56, "N": 19.28, "O": 42.91, "Si": 26.09, "Zr": 4.16}, "how_its_cells_were_made": "The learned potential PET-MAD-S 1.6 cooled 6 melts of about 100 atoms (starting temperature 3900 to 4100 K) at 86 to 91 K/ps, with its pressure corrected to DFT's, to 45% of their starting temperature, and then to 300 K in a few ps. VASP, in r²SCAN+rVV10 without spin, then relaxed each glass's atoms and volume at 0 K. Springs kept the hot anions from pairing. So fast a quench leaves more disorder than a real glass has, and the composition may really crystallise or unmix.", "cell": "Number 6 of 6. One cell's values scatter about the glass's.", "atoms_in_the_cell": {"Al": 8, "N": 18, "O": 43, "Si": 25, "Zr": 4}, "structure": {"method": "A learned potential's quench, last relaxed in r²SCAN+rVV10 by our DFT code.", "cubic_cell_side_angstrom": 10.55, "positions_angstrom": {"Al": [[0.27, 10.5, 1.28], [3.51, 8.82, 5.89], [5.47, 3.97, 7.1], [6.98, 3.28, 9.97], [5.34, 2.41, 4.7], [2.01, 10.13, 4.19], [0.62, 7.11, 1.54], [8.49, 0.78, 0.02]], "N": [[2.62, 0.14, 5.96], [0.55, 10.47, 3.21], [5.37, 0.63, 4.32], [5.83, 3.12, 0.86], [8.05, 3.23, 2.8], [9.29, 1.77, 4.75], [1.56, 8.63, 5.44], [7.77, 10.03, 5.55], [7.08, 7.21, 5.23], [2.41, 6.95, 1.55], [5.4, 10.19, 1.56], [10.31, 5.63, 0.66], [3.51, 3.36, 9.62], [4.56, 5.49, 0.63], [6.76, 1.04, 9.72], [10.47, 5.08, 8.46], [10.18, 0.26, 10.03], [0.8, 2.81, 3.06]], "O": [[3.51, 9.22, 3.64], [4.4, 2.67, 6.29], [3.55, 8.9, 7.62], [0.81, 3.34, 10.43], [6.03, 5.27, 6.03], [5.56, 9.36, 9.44], [9.62, 1.36, 1.85], [2.21, 4.73, 7.29], [2.09, 1.97, 7.7], [0.36, 6.42, 6.1], [8.01, 9.87, 0.91], [8.37, 1.29, 7.4], [0.39, 3.96, 5.71], [7.51, 4.96, 9.92], [3.19, 1.0, 3.02], [10.39, 10.52, 6.38], [5.68, 7.43, 7.69], [2.37, 2.53, 5.01], [6.46, 7.67, 1.0], [2.28, 4.99, 4.05], [4.87, 6.81, 2.92], [3.8, 7.6, 9.76], [4.0, 7.05, 5.52], [5.85, 0.61, 7.07], [6.52, 3.02, 8.17], [1.67, 1.11, 1.05], [4.6, 5.1, 8.08], [9.46, 8.19, 4.75], [2.26, 5.6, 9.72], [8.5, 4.66, 4.95], [7.3, 8.88, 3.19], [5.32, 3.55, 3.43], [5.32, 8.98, 5.69], [3.88, 0.73, 10.05], [0.44, 8.71, 0.63], [1.04, 9.3, 8.3], [8.27, 5.9, 7.24], [6.84, 5.33, 2.13], [6.9, 2.72, 5.42], [3.15, 3.26, 1.65], [9.36, 8.12, 9.18], [8.58, 2.64, 10.51], [0.71, 7.12, 3.39]], "Si": [[0.64, 5.05, 6.92], [2.92, 1.8, 6.34], [8.19, 3.1, 4.5], [2.23, 2.09, 2.22], [7.62, 5.71, 5.8], [1.24, 9.79, 6.75], [8.97, 0.62, 6.03], [4.3, 3.77, 0.56], [5.36, 0.14, 10.36], [10.46, 9.23, 9.56], [4.65, 8.32, 8.6], [10.27, 1.36, 3.39], [4.5, 10.49, 3.02], [7.91, 8.57, 4.65], [6.83, 9.13, 1.67], [0.67, 4.9, 9.97], [0.35, 7.54, 4.93], [1.42, 3.71, 4.48], [6.88, 1.38, 8.06], [6.48, 3.74, 2.32], [3.18, 4.64, 8.58], [5.57, 7.19, 6.05], [3.28, 6.52, 0.24], [6.11, 10.4, 5.64], [5.72, 6.35, 1.62]], "Zr": [[8.76, 6.18, 9.1], [2.21, 1.76, 9.67], [9.6, 3.53, 1.37], [3.02, 6.79, 3.52]]}}, "density": {"method": "The volume that VASP's r²SCAN+rVV10 gave after the learned potential's quench.", "known_error": "It was 4% from the measured density (root mean square) in 45 oxide glasses and dense films.", "g_per_cm3": 3.14}, "thermal_conductivity": {"method": "Calculated by the harmonic theory of Allen and Feldman, in r²SCAN+rVV10 without spin, by our plane-wave PAW DFT code. That relaxed the cell's atoms again at its volume, to 0.003 eV/Å, and found its force constants by perturbation theory, at 500 eV and Γ. They were interpolated to 4×4×4 wavevectors, with the long-ranged forces of the Born charges. A mode's diffusivity sums its couplings to the others by the heat flux, and we gave that sum's delta function a Gaussian's standard deviation of 1.6 meV, which is four spacings of the lower half of the modes. The modes have Bose–Einstein statistics, and the structure is frozen at every temperature. Anharmonicity, the long free paths of sound waves, any electrons' heat and a film's interfaces are left out.", "known_error": "It usually reads low, and it failed its check on films. For about 55 bulk oxide glasses at room temperature, it gave a median 0.8 of the measured value, and 0.65 to 1.1 for eight in ten. About a quarter of those were measured as diffusivities, which we multiplied by our own heat capacities. For 19 oxide and nitride films the median was 0.8 too, but that range was 0.5 to 1.6, and it predicted the changes between one laboratory's films no better than assuming none. In–Zn and In–Ga–Zn oxides read 0.45 to 0.75, and no oxide of Hf or Zr could be checked. Other temperatures are nearly unchecked, and the cold values can be much lower still, as Si₃N₄'s was at 100 K.", "at_300_k_w_per_m_k": 1.08, "along_x_y_and_z_at_300_k_w_per_m_k": [1.0, 1.07, 1.17], "by_temperature_w_per_m_k": {"100 K": 0.46, "150 K": 0.689, "200 K": 0.858, "250 K": 0.985, "300 K": 1.08, "400 K": 1.21, "500 K": 1.29, "600 K": 1.34}}, "dielectric_response": {"method": "Perturbation theory in r²SCAN+rVV10 by our DFT code, on a shifted 2×2×2 mesh, with the ions' part from the harmonic modes at Γ. One soft mode can dominate that part in a cell.", "known_error": "These weren't themselves checked against measurements. In 356 oxide cells both constants were a median 2% above those of a method in VASP, whose static constant erred by about 25% against measured oxides. That one was 1.6 to 1.8 times too high for five of nine films with much La or Zr, and only 0.4 to 0.6 of the four highest measured constants, those of Nb₂O₅, SrTa₂O₆, LaLuO₃ and a bismuth borate.", "electronic_dielectric_constant": 3.21, "static_dielectric_constant": 8.38, "mean_born_charges_e": {"Al": 2.81, "N": -2.24, "O": -1.97, "Si": 3.37, "Zr": 4.55}}, "run_times": ["r²SCAN+rVV10 relaxation, perturbation theory with a field and Allen–Feldman sums in our DFT code (98 atoms): 327 s on 16 vCPUs (AMD EPYC)."]}